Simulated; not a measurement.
{"formula": "PdGa", "space_group": "P2_13", "property": "sound speeds, the Debye temperature, and rough estimates of the thermal conductivity", "method": {"name": "Christoffel's equation for sound, starting from the crystal as relaxed in r²SCAN+D3", "program": "dft", "run_in": "r²SCAN+D3", "by_quantity": ["Debye temperature, longitudinal speed of sound, transverse speed of sound: r²SCAN+D3, from the elastic constants"], "in_general": "The elastic constants, from strained cells in the ground state's own method, give the speeds and the Debye temperature. Cahill's model gives the conductivity of a glass, and Slack's formula a rough one for the crystal, with no scattering calculated and the anharmonicity guessed from Poisson's ratio. In our test on 51 measured crystals, with r²SCAN's elastic constants, Slack's was typically off by a factor of 2.6, either way. The ground state's own program gives the stresses. Our own scripts fit the elastic constants to them, and apply the published formulas."}, "structure": {"cell": {"a": 4.876}, "sites": [["Pd", "4a", 0.357, 0.357, 0.357], ["Ga", "4a", 0.6567, 0.6567, 0.6567]], "relaxed_in": "r²SCAN+D3", "starting_structure": "a measured one from the Crystallography Open Database"}, "values": {"longitudinal_sound_speed_of_a_polycrystal_in_km/s": 4.87, "shear_sound_speed_of_a_polycrystal_in_km/s": 2.44, "Debye_mean_of_the_sound_speeds_in_km/s": 2.74, "highest_sound_speed_in_any_direction_in_km/s": 4.93, "lowest_sound_speed_in_any_direction_in_km/s": 2.38, "acoustic_impedance_of_a_polycrystal_in_MRayl": 49.1, "Debye_temperature_from_the_elastic_constants_in_K": 335, "least_lattice_thermal_conductivity_at_300_K_by_Cahill's_model_in_W/(m_K)": 0.83, "lattice_thermal_conductivity_at_300_K_by_Slack's_formula_in_W/(m_K)": null}, "notes_on_the_results": {"notes": ["Sound, from the elastic constants by the DFT code's r²SCAN+D3: in a polycrystal 4.87 km/s lengthwise and 2.44 in shear, from a bulk modulus of 159 GPa, a shear modulus of 60.3 GPa and a density of 10.09 g/cm³. Its acoustic impedance is 49.1 MRayl.", "The three waves' speeds in km/s are 4.93, 2.38 and 2.38 along a. Over all directions they range from 2.38 to 4.93.", "Debye temperature: 335 K, from a mean speed of 2.74 km/s, which is over the single crystal's directions and weights the slowest waves most.", "Cahill's model gives 0.83 W/(m K) at 300 K for the conductivity that its lattice would have as a glass, which is roughly the least that it could have.", "In r²SCAN+D3 it is a metal, whose electrons carry and scatter heat, so Slack's estimate is left out."]}, "run_times": {"this_calculation": ["r²SCAN+D3 relaxation in a fixed cell for the elastic constants, 2 runs (8 atoms, 14×14×14 k-mesh, 4 steps): 2.9 to 5.4 min each on 16 vCPUs."]}}